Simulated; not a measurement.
{"formula": "C10H5FO3", "space_group": "P-1", "property": "refractive index and optical absorption", "method": {"name": "r²SCAN+rVV10 by independent particles, moved to HSE06's gap, without excitons, local fields, phonons or spin–orbit coupling", "program": "dft", "known_error": "In our tests on three crystals of molecules or rare-gas atoms the refractive index was 6 to 9% too high, partly because their relaxed cells are denser than the measured ones."}, "notes": ["Local fields, which are strong in a molecule or a molecular ion, would lower the index most along its bonds, and can halve the birefringence, though they hardly changed a carbonate's.", "The onsets rest on HSE06's gap, which is too narrow in such crystals, and leave out excitons, which lower a real edge and so take back much of that error, or reverse it. In our two tests, that gap lay 0.3 and 0.4 eV above the measured edge of absorption.", "Coordinates of k are in the reciprocal axes of the conventional cell.", "The remaining notes are on the crystal's structure and ground state.", "In a crystal of molecules, the gap in r²SCAN+rVV10 was typically 35 to 45% narrower than by G₀W₀ in our tests."], "structure": {"cell": {"a": 5.577, "b": 8.312, "c": 8.821, "alpha": 112.1, "beta": 99.33, "gamma": 96.11}, "sites": [["C", "2i", 0.0277, 0.214, 0.475], ["C", "2i", 0.0414, 0.911, 0.6966], ["C", "2i", 0.0855, 0.5386, 0.3075], ["C", "2i", 0.0969, 0.9479, 0.2235], ["C", "2i", 0.1264, 0.4662, 0.8002], ["C", "2i", 0.1318, 0.666, 0.4702], ["C", "2i", 0.2392, 0.2251, 0.5919], ["C", "2i", 0.2493, 0.9071, 0.7989], ["C", "2i", 0.2896, 0.3502, 0.7548], ["C", "2i", 0.4068, 0.7816, 0.7405], ["H", "2i", 0.009, 0.865, 0.0903], ["H", "2i", 0.2095, 0.4462, 0.2687], ["H", "2i", 0.306, 1.0027, 0.928], ["H", "2i", 0.3637, 0.134, 0.554], ["H", "2i", 0.4528, 0.3588, 0.8447], ["O", "2i", 0.286, 0.9207, 0.2911], ["O", "2i", 0.3408, 0.6669, 0.5749], ["O", "2i", 0.4052, 0.2306, 0.1758], ["F", "2i", 0.1798, 0.5918, 0.9573]], "relaxed_in": "r²SCAN+rVV10", "starting_structure": "a measured one from the Crystallography Open Database"}, "values": {"refractive_index_at_long_wavelengths": 1.92, "electronic_permittivity": 3.68, "refractive_index_at_589_nm": 2.05, "refractive_index_at_589_nm_by_polarisation": {"at 45° from b": 1.56, "at 49° from b": 2.01, "at 48° from a": 2.48}, "birefringence_at_long_wavelengths": 0.709, "birefringence_at_589_nm": 0.918, "abbe_number": 6.2, "onset_of_direct_absorption_at_1_per_μm_eV": 2.92, "onset_above_band_gap_eV": 0.06, "onset_of_direct_absorption_at_10_per_μm_eV": 2.93, "direct_absorption_at_589_nm_per_μm": 0, "efficiency_of_an_ideal_solar_cell_0.5_μm_thick_by_direct_absorption_percent": 5.4}, "ground_state": {"method": "r²SCAN+rVV10", "program": "dft", "energy_above_hull_meV_per_atom": 298, "magnetic_order": "none"}, "notes_on_the_results": {"notes": ["Every transition is moved up by 0.73 eV, which makes the least direct gap 2.92 eV, as in HSE06. The band gap in HSE06 is 2.86 eV, and without phonons nothing is absorbed between the two.", "The transition across r²SCAN+rVV10's least direct gap, at a point near k = (−0.5, 0.2, 0.33), is weak: its Kane energy 2|p|²/m is 0.73 eV, as a mean over polarisations. The first transition at that point whose mean Kane energy is 1 eV or more lies 1.99 eV higher. But absorption is strong just above that gap, so the transition across the least direct gap doesn't describe the edge.", "Some polarisation reaches 1 per μm at 2.92 eV, and at 3.10 eV all of them do, a spread of 0.18 eV. The first polarisation lies at 46° from a and the last at 46° from a, 86° apart.", "Up to 10 eV, the mean ε₂, smoothed by 0.1 eV, has 5 peaks, of which the lowest in energy and the most prominent are 3.2 at 3.3 eV, 5.8 at 5.7 eV, 0.93 at 7.8 eV and 1.0 at 9.3 eV.", "Sunlight (AM1.5G) offers 2.7 mA/cm² above the band gap of 2.86 eV, of which a film 500 nm thick on a mirror, with no reflection at its front, absorbs 2.3 by direct transitions. With only the radiative loss of a perfect absorber with that gap, a film's efficiency would be 5.4%.", "The remaining notes are on the crystal's structure and ground state.", "Its volume ends 8% smaller than in the measured structure from which it began. The calculation leaves out thermal and zero-point expansion."]}, "run_times": {"this_property": ["HSE06 single point with band energies (38 atoms, 36 k-points, bands at 8 k-points): 21 s on 32 vCPUs (AMD EPYC).", "r²SCAN+rVV10 single point with independent-particle optics (38 atoms, 54 k-points, 161 bands, k·p interpolation between the k-points): 29 s on 16 vCPUs (AMD EPYC).", "r²SCAN+rVV10 single point with independent-particle optics (38 atoms, 54 k-points, 1 k-point for the optics, 50 empty bands): 22 s on 16 vCPUs (AMD EPYC).", "Together these used 25 vCPU-minutes."]}}